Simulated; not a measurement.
{"formula": "CaYZn2", "space_group": "Fm-3m", "property": "relaxed structure and formation energy", "method": {"name": "r²SCAN", "program": "dft", "known_error": "On alloys and other crystals with few anions or none in our tests, it missed measured formation enthalpies by 0.05 eV per atom and volumes by 1.5% on average. Its competing phases and elements may have used any of our builds. Put on one zero, their energies agreed within 0.13 meV per atom in nine of ten, but about one magnetic run in fifty ended in another state."}, "notes": ["A learned potential took the relaxation's first steps, and DFT finished it. No distortion of lower symmetry was looked for, except any that an order of spins or orbitals brings, so the crystal may be unstable against one.", "The hull is built from a list of measured and predicted phases of these elements, in the same method. Most of those were relaxed by a learned potential and then loosely by DFT, which in a few left the potential's cell as it was.", "In our tests the cohesive energies of 22 transition metals missed by 0.4 eV per atom on average, and a compound carries its elements' errors in proportion.", "The states at the Fermi level are averaged over about 0.1 eV.", "The formation energy is relative to fcc Ca, hcp Y (ferromagnetic in r²SCAN, unlike the real metal; the moments lower that metal by about 40 meV per Y atom) and hcp Zn.", "Our list of phases has no other structure of this formula, so none was compared.", "The relaxed crystal is itself among the listed phases, one from the Materials Project."], "values": {"formation_energy_eV_per_atom": -0.311, "energy_above_hull_meV_per_atom": 29, "cohesive_energy_eV_per_atom": 2.6, "band_gap_eV": 0.0, "states_at_fermi_level_per_eV_per_atom": 0.59, "unenhanced_sommerfeld_coefficient_mJ_per_K2_per_mol_of_atoms": 1.39, "density_g_per_cm3": 4.66, "volume_Å3_per_atom": 23.15, "magnetic_order": "none", "dimensions_of_bonding": 3, "is_polar": false, "nearest_neighbours_Å": {"Ca–Zn": 3.11, "Y–Zn": 3.11}, "neighbours": {"Ca": "8 Zn at 3.11 Å and 6 Y at 3.59 Å", "Y": "8 Zn at 3.11 Å and 6 Ca at 3.59 Å", "Zn": "4 Ca at 3.11 Å and 4 Y at 3.11 Å"}, "shortest_distances_of_other_pairs_Å": {"Zn–Zn": 3.59}, "lowest_mixture_of_other_formulas": [{"formula": "YZn2", "space_group": "Imma", "share_of_atoms": 0.75, "formation_energy_eV_per_atom": -0.453, "structure_is_by_analogy": true}, {"formula": "Ca", "share_of_atoms": 0.25}], "energy_above_that_mixture_meV_per_atom": 29}, "structure": {"cell": {"a": 7.181}, "sites": [["Ca", "4a", 0, 0, 0], ["Y", "4b", 0.5, 0.5, 0.5], ["Zn", "8c", 0.25, 0.25, 0.25]], "relaxed_in": "r²SCAN", "before_relaxation": {"source": "a calculated one from the Materials Project", "space_group": "Fm-3m", "cell": {"a": 7.19}, "sites": [["Ca", "4a", 0, 0, 0], ["Y", "4b", 0.5, 0.5, 0.5], ["Zn", "8c", 0.25, 0.25, 0.25]]}}, "notes_on_the_results": {"notes": ["No lower state came from starting with parallel or opposed spins."]}, "run_times": {"relaxation_and_ground_state": ["The learned potential PET-MAD, first guess at the structure, which DFT may not use (4 atoms): 12 s on 4 vCPUs (AMD EPYC).", "r²SCAN single point, 9 runs: from 5 s (4 atoms, 7×7×7 k-mesh, light settings) to 13 s (8 atoms, 256 k-points, spin-polarised, light settings) on 4 vCPUs (AMD EPYC), summing to 61 s.", "r²SCAN relaxation, 2 runs (4 atoms, 4 steps): 8 s (432 k-points) and 13 s (13×13×13 k-mesh) on 4 vCPUs (AMD EPYC).", "r²SCAN single point with band energies (4 atoms, 8×8×8 k-mesh, bands at 96 k-points): 6 s on 4 vCPUs (AMD EPYC).", "Together these used 6.7 vCPU-minutes."]}}